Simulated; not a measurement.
{"fragment": "I", "formula": "I", "covered_by": "I*, 5 in the cell, or 4.9 a nm²", "face": "RhAl(110)", "about": "Part of a network of reactions for the thermal atomic layer deposition of RhAl on itself. The slab was cut from the crystal at rev-vdW-DF2's lattice (a = 2.990 Å), and is 6.4 Å thick, with its lowest 50% of atoms held and Al and Rh outermost. In rev-vdW-DF2 it had the lowest surface energy of 8 endings of 5 low-index faces that aren't polar, each in its smallest cell, at chemical potentials midway between those of the film's equilibria with its two neighbouring solids. In rev-vdW-DF2's tests of this slab with Cl, CO and an adatom, a finer k-mesh than the energies' moved an energy of adsorption by up to 0.04 eV (2.3%), a wider cell (where the site was the same) by 0.009 eV (0.5%), and more held layers by 0.06 eV (3.7%), where the percentages are of those energies' mean size.", "method": "Plane-wave PAW DFT in our DFT code. rev-vdW-DF2 made the structures and vibrations, from starts that learned potentials proposed, and r²SCAN+rVV10, optB88-vdW and RPBE are single points on those structures. optB88-vdW is close kin to rev-vdW-DF2, so their agreement shows little. RPBE has no dispersion, so it binds large fragments too weakly, to the slab and to each other. A star marks what is adsorbed. Energies are electronic, with no zero-point energy unless they say so. PET-MAD ran with D3 dispersion. The slab is Al32Rh32, with its lowest 32 atoms held, in a cell of 1.01 nm² by 22.5 Å, with a dipole correction. Its k-mesh is 2×2 shifted for structures and 3×3 for energies, which are extrapolated from a Gaussian smearing of 0.2 eV. Each energy had a search for lower electronic states. rev-vdW-DF2's also tested for a magnet, and the other methods have spin only where it found one. In a bond or a structure the slab's atoms are marked (s) and the layer's (l), and z is from the slab's highest atom under the layer alone. Atoms count as bonded within 1.22 times the sum of their covalent radii plus 0.1 Å, and hollows of different stacking aren't told apart. Wavenumbers are with the slab held still, so by the reduced mass the stretch of a bond to one of its atoms is too low, by up to about half where that atom is much the lighter. The layer is held still too, so the stretch of a heavy atom's bond to one of its light atoms can be several times too low. The layer's copies are spectators, and whatever the equation names is added to them. Every structure has that same count, which stay whole on the slab but are arranged anew, and its energy is taken against the layer alone, as its own search arranged it, which needn't be the lowest way. What is added can squeeze the spectators into the rest of a small cell, which can cost more than on a wide face at this coverage. Only a metal atom that is added, bare or in a complex, may bond to spectators, and not if one of its ligands is their like. Any other bond to one counts as another species, and so as another step. Whether such a layer would form, or last at a process's temperature, isn't tested here.", "the_layer_alone_in_rev-vdW-DF2": {"copies_by_their_bonds": {"I to 1 Al and 2 Rh": 3, "I to 1 Al and 1 Rh": 2}}, "known_errors": ["Against 9 binding energies of H, O and small molecules on Ru, Rh and Ir, derived from measurements, the mean absolute error was 0.33 eV (29% of the mean size) in rev-vdW-DF2, 0.49 (43%) in r²SCAN+rVV10, 0.33 (29%) in optB88-vdW and 0.29 (25%) in RPBE. In rev-vdW-DF2, all of them were too strong. RPBE's error is mostly that of NH₃ and two alkanes, which it binds too weakly or not at all. In rev-vdW-DF2, 7 differences between them of over 0.2 eV (0.61 on average) were 25% off, and 100% had the right sign. So rev-vdW-DF2 missed our pass mark (0.2 eV and 25%, with differences under 50% off and 85% right in sign). Trends between faces are barely tested. No measured case had a halogen, a precursor or a large ligand, or was on Mo or a compound.", "That check is of clean faces. Among spectators only two values were checked, water's binding among O on Ru and CO's barrier to burning among O on Rh (with 0.44 of a layer, against the measured 0.5), and the mean absolute error was 0.18 eV (20% of the mean size) in rev-vdW-DF2, 0.33 (37%) in r²SCAN+rVV10, 0.18 (21%) in optB88-vdW and 0.27 (30%) in RPBE. These are too few for a pass.", "A lower arrangement may exist. A fragment that is no step's reactant has seldom had such a start.", "Of 161 random states and tops on covered faces, a search twice as long from another seed found one lower by over 0.1 eV for 29 (18%), by 1.12 eV at most, and only a higher one for 25. It found one for 1 of the 2 that had none.", "In 14 random cases with no spin in the narrower cells, VASP's r²SCAN+rVV10 gave the saddles' heights over their two ends within 0.008 eV of this program's on average (1.0% of their mean size), and 0.04 eV at worst."], "search": "The learned potential PET-MAD relaxed 72 starts, and then 32 changes to the lowest. Some were set aside, as it bonded to a spectator (2 starts). Another learned potential relaxed the lowest again. DFT relaxed 5 of the proposed structures.", "reaction": "I(g) → I*", "its_energy_eV": {"covered": {"rev-vdW-DF2": -2.2, "r²SCAN+rVV10": -2.2, "optB88-vdW": -2.22, "RPBE": -1.41, "range": "0.81 eV, 40% of their mean size (0.02 eV without RPBE)", "signs": "agree"}, "clean": {"rev-vdW-DF2": -3.13, "r²SCAN+rVV10": -3.28, "optB88-vdW": -3.07, "RPBE": -2.54}}, "rise_from_the_clean_face_eV": {"rev-vdW-DF2": 0.93, "r²SCAN+rVV10": 1.08, "optB88-vdW": 0.84, "RPBE": 1.13, "range": "0.29 eV, 29% of their mean size (0.24 eV without RPBE)", "signs": "agree"}, "in_rev-vdW-DF2": {"bonded": "I to 1 Al and 1 Rh", "bonded_on_the_clean_face": "I to 1 Al and 2 Rh", "bonds_to_the_slab_Å": {"I1–Rh(s)": [2.75], "I1–Al(s)": [2.82]}, "bader_charge_e": -0.41, "work_function_eV": {"the_layer_alone": 4.95, "with_it": 5.07}, "wavenumbers_cm-1": "46 59 114", "to_the_nearest_spectators_Å": ["I1–I(l) 4.00", "I1–I(l) 4.02", "I1–I(l) 4.27"], "structure_Å": "I1 0.00 0.00 2.36; Al(s) -1.56 -0.12 0.02; Rh(s) 1.05 -0.17 -0.18; I(l) -1.92 -3.51 2.17; I(l) 2.32 3.28 2.36; I(l) -3.49 2.47 2.34"}, "run_times": ["a search for a fragment's layers with the learned potential PET-MAD (74 atoms): 1,069 s on 16 vCPUs (AMD EPYC).", "anneals by molecular dynamics, and relaxations with a learned potential, and not DFT, 2 runs (69 to 70 atoms): 113 to 119 s each on one shared H100.", "relaxations with a learned potential, and not DFT, 3 runs (69 to 70 atoms): 1 s each on one shared H100.", "rev-vdW-DF2 relaxation of a slab in our DFT code, 13 runs (69 to 70 atoms): 26 to 118 s each on 16 vCPUs (AMD EPYC, Intel Xeon).", "rev-vdW-DF2 single point on a slab in our DFT code, with a search for lower electronic states, 5 runs (69 to 70 atoms): 41 to 360 s each on 16 vCPUs (AMD EPYC, Intel Xeon).", "a search for a fragment's poses with the learned potential PET-MAD (65 atoms): 32 s on 16 vCPUs (AMD EPYC).", "a search for a fragment's poses among spectators with the learned potential PET-MAD (70 atoms): 115 s on 16 vCPUs (AMD EPYC).", "r²SCAN+rVV10 single point on a slab in our DFT code, with a search for lower electronic states, 2 runs (69 to 70 atoms): 102 to 113 s each on 16 vCPUs (AMD EPYC).", "optB88-vdW single point on a slab in our DFT code, with a search for lower electronic states, 2 runs (69 to 70 atoms): 37 to 73 s each on 16 vCPUs (AMD EPYC, Intel Xeon).", "RPBE single point on a slab in our DFT code, with a search for lower electronic states, 2 runs (69 to 70 atoms): 27 to 66 s each on 16 vCPUs (AMD EPYC, Intel Xeon).", "rev-vdW-DF2 force constants of an adsorbate by finite differences in our DFT code (70 atoms): 64 s on 16 vCPUs (AMD EPYC)."]}